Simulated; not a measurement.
{"formula": "SrPtZn4", "space_group": "P-6m2", "property": "optical response and colour of a metal", "method": {"name": "r²SCAN", "program": "dft", "known_error": "In our tests on 21 metals, its reflectance near 633 nm missed the measured one by 4 percentage points in the median, but by 19 to 28 in copper, TiN and AuAl₂, and in an earlier test by 38 in VN."}, "notes": ["The spectrum is that of independent particles, without local fields or spin–orbit coupling. The free electrons' damping isn't calculated, but taken as 0.1 eV. The transitions between bands are smeared by 0.1 eV, and their lifetimes, which would smooth peaks and dips, are left out.", "A reflectance is a flat surface's at normal incidence, and the colour is that of its mirror reflection in daylight. They and ε are means over polarisations. The film is free-standing and has that mean ε, and the sunlight is AM1.5G. The sphere is far smaller than the wavelength, and a value for a range is a mean over photon energy.", "The lowest plasmon is taken as the first energy at which ε₁ rises through zero with an ε₂ under 2, or under 5 if that zero is sharp. The strongest peak of energy loss can lie far higher. Over 8 eV ε₁ often grazes zero, so the plasmon can be many eV wide, and another zero could have counted. Its energy hasn't been tested against measurement."], "structure": {"cell": {"a": 5.477, "c": 4.225}, "sites": [["Sr", "1a", 0, 0, 0], ["Pt", "1c", "1/3", "2/3", 0], ["Zn", "1e", "2/3", "1/3", 0], ["Zn", "3k", 0.4988, 0.5012, 0.5]], "relaxed_in": "r²SCAN", "starting_structure": "a calculated one, made by putting other elements into a structure from the Materials Project or the Crystallography Open Database and relaxing it with the learned potential PET-OMat"}, "values": {"unscreened_plasma_energy_of_free_electrons_eV": 5.63, "least_unscreened_plasma_energy_over_polarisations_eV": 4.75, "polarisation_of_plasmon_and_onset": "along c", "lowest_plasmon_eV": 11.38, "interband_onset_eV": null, "reflectance_percent": {"450 nm": 49, "550 nm": 63, "633 nm": 68, "650 nm": 68}, "permittivity_at_633_nm": {"ε1": -11, "ε2": 12}, "interband_ε2": {"0.5 eV": 133, "0.75 eV": 52, "1 eV": 27, "1.25 eV": 17, "1.5 eV": 14, "2 eV": 11, "3 eV": 7.5, "5 eV": 5.6}, "plasmonic_quality_−ε1/ε2_at_633_nm": 0.87, "colour_CIELAB": {"L*": 84, "a*": -2, "b*": 11, "C*": 11}, "sunlight_absorbed_by_an_opaque_piece_percent": 29, "daylight_through_a_10_nm_film_percent": 35, "width_of_hyperbolic_range_eV": 0.0, "absorption_of_a_small_sphere_in_water_um2_per_um3": {"400 to 700 nm": 26, "700 to 1350 nm": 4.1}, "mean_interband_ε2_from_800_to_2500_nm": 39}, "ground_state": {"method": "r²SCAN", "program": "dft", "energy_above_hull_meV_per_atom": 44, "magnetic_order": "none"}, "notes_on_the_results": {"notes": ["The free electrons' plasma energy is 5.63 eV (4.8 across c and 7.1 along c). The plasmon is given for light polarised along c, where the crystal conducts best. With the transitions between bands, the lowest plasmon lies at 11.38 eV, where that polarisation's ε₁ rises through zero and ε₂, with the free electrons' part, is 1.1.", "For light polarised along c, the ε₂ of the transitions between bands is already over 1 at 0.3 eV, the lowest energy that is looked at, so no onset is given. A clear window, in which it stays under 1 just above the plasmon, is looked for only where the plasmon lies under 5 eV.", "At 633 nm, by axis, ε is −8.8 + 13i across c and −14 + 9.5i along c. Depending on the polarisation, it reflects 64% across c and 76% along c, a contrast of 13 points by the unrounded values.", "The absorption of a small sphere of it in water has no strong, clear peak between 0.5 and 5 eV, but rises to 91 μm² per μm³ by 5 eV. The sphere's plasmon needs ε₁ near −3.5 and a small ε₂."]}, "run_times": {"this_property": ["r²SCAN single point with independent-particle optics (6 atoms, 640 k-points, 83 bands, k·p interpolation between the k-points): 57 s on 4 vCPUs (AMD EPYC)."]}}